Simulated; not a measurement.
{"formula": "SrPd2Ag2Al", "space_group": "Cmmm", "property": "plasma frequency and Fermi velocity", "method": {"name": "r²SCAN", "program": "The DFT code and BoltzTraP2 26.3.1", "known_error": "In our tests on 28 metals, its plasma frequencies missed the measured ones by 13% in the median and were mostly too high, most of all in the magnets Fe and FeSn, at 1.7 and 2.6 times the measured."}, "notes": ["BoltzTraP2 interpolated the bands from 1969 irreducible k-points. The sums over the Fermi surface are at 300 K, without spin–orbit coupling. The plasma frequency is Drude's, unscreened. All electrons are taken to have one mean free path λ, which isn't calculated. Correlations that make electrons heavier are left out."], "structure": {"cell": {"a": 5.744, "b": 9.009, "c": 4.509}, "sites": [["Sr", "2a", 0, 0, 0], ["Pd", "4f", 0.25, 0.25, 0.5], ["Ag", "4i", 0, 0.3413, 0], ["Al", "2c", 0.5, 0, 0.5]], "relaxed_in": "r²SCAN", "starting_structure": "a calculated one from the Open Quantum Materials Database"}, "values": {"plasma_frequency_eV": 5.56, "rms_fermi_velocity_1e5_m_per_s": 7.56, "resistivity_times_mean_free_path_1e-16_ohm_m2": 13.0, "lowest_plasma_frequency_eV": 4.48, "highest_plasma_frequency_eV": 6.24, "resistivity_times_mean_free_path_along_best_axis_1e-16_ohm_m2": 10.8, "resistivity_times_mean_free_path_along_worst_axis_1e-16_ohm_m2": 19.3}, "ground_state": {"method": "r²SCAN", "program": "dft", "energy_above_hull_meV_per_atom": 84, "magnetic_order": "none"}, "notes_on_the_results": {"notes": ["The plasma frequency is 6.24 eV along c, 5.80 along b and 4.48 along a, with a root mean square of 5.56. On their own k-mesh, these sums have 0.40 states per eV and atom at the Fermi level.", "The resistivity times λ is 10.8 × 10⁻¹⁶ Ω m² along c, 11.5 along b and 19.3 along a, with a harmonic mean of 13.0."]}, "run_times": {"this_property": ["r²SCAN single point with band energies (6 atoms, 360 k-points, bands at 117 k-points): 22 s on 4 vCPUs (Intel Xeon).", "r²SCAN single point with band energies, 7 runs (6 atoms, 360 k-points): from 12 s (bands at 984 k-points) to 29 s (bands at 754 k-points) on 16 vCPUs (Intel Xeon), summing to 2.2 min.", "BoltzTraP2, band interpolation and Boltzmann transport, 4 runs (6 atoms, 4 bands): from 9 s (117 irreducible k-points) to 26 s (1,969 irreducible k-points) on 4 vCPUs (AMD EPYC), summing to 57 s.", "Together these used 41 vCPU-minutes."]}}